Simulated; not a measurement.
{"series": "NH₃ through openings in graphene", "what_changes": "the opening", "about": "These values are gathered from the members' own records, and the series may have further members that aren't given here. A pair of members is compared in the methods that have both. The methods disagree on it if two put it in opposite orders, each by more than any stated margin, and it's otherwise too close to tell if one is within that margin. Signs are counted likewise. A percentage is null where the mean size is within the margin. Agreement between methods doesn't show that they're right.", "quantities": [{"quantity": "the highest saddle on the lowest way through that was found, over the free gas and the empty sheet (negative where it's no barrier to a molecule that comes from the gas), in eV", "methods_and_checks": ["Plane-wave PAW DFT in VASP 6.6.1, on a neutral, free-standing sheet. r²SCAN+rVV10 (in TaS₂ and NbS₂, rev-vdW-DF2) relaxed the minima and paths, which the learned potential PET-MAD-S 1.6 proposed, and the other functionals are single points at its structures. Energies are static, with no zero-point terms. This kind missed four of its five marks against measurements, in r²SCAN+rVV10, one of them only for want of two rates. The barriers out of bilayer silica's cage for Ar, Kr and Xe are 1% under, 11% over and 22% over those that we infer from release temperatures on Ru (Zhong et al., Adv. Funct. Mater. 29, 1806583), so their rise from Ar to Xe is 57% too steep. Ten wells on graphene are 19% deeper in all than values scaled from graphite's, and neon's twice as deep. Three wells' heights are within 4%. Of twelve measured limits on rates through perfect sheets, ten are met, and for two we have no rate. We found no measured barrier for a known vacancy, boundary or hole, so those are unchecked. The search can miss a lower path or minimum. Eight random cases were searched again, harder and from another seed: seven gave the same within 2 meV, and one a top 16% higher. In cells 1.8 times as large, three cases on graphene and h-BN had tops and wells within 7%. The other functionals are at the main one's lattice constant, so part of their spread is strain. In graphene and h-BN, RPBE gains about 0.8 eV for each Å by which the sheet's bonds lengthen in all, which can be most of a low barrier, and rev-vdW-DF2 a third of that. On the chalcogenides that turns the relaxations' noise into up to 0.01 eV, or all of helium's well. "], "members": [{"member": "a six-atom hole (one ring)", "note": "There is no barrier to give, as the learned potential found no way on which the gas came through whole and left the sheet's atoms in their places. DFT didn't test that. The search met a minimum in which the gas has broken, 7.82 eV under the free gas in r²SCAN+rVV10, which includes any change in the sheet's own form. The barrier to that wasn't calculated."}, {"member": "a six-atom hole (one ring) whose 6 rim atoms are replaced by N", "note": "The search met a minimum in which the gas has broken, 0.02 eV over the free gas in r²SCAN+rVV10, which includes any change in the sheet's own form. The barrier to that wasn't calculated. At the top the sheet's bonds are 0.09 Å shorter in all than when it is empty. By a fit across our cases, that alone raises RPBE+D3(0)'s value by about 0.1 eV, as the sheet isn't at its own lattice constant, so the spread here isn't that of the fully relaxed methods.", "r²SCAN+rVV10": 0.01, "HSE06+D3(BJ)": 0.198, "rev-vdW-DF2": 0.013, "RPBE+D3(0)": 0.165}, {"member": "a six-atom hole (one ring) whose 6 rim atoms are replaced by O", "note": "At the top the sheet's bonds are 0.12 Å shorter in all than when it is empty. By a fit across our cases, that alone raises RPBE+D3(0)'s value by about 0.1 eV, as the sheet isn't at its own lattice constant, so the spread here isn't that of the fully relaxed methods.", "r²SCAN+rVV10": 0.218, "HSE06+D3(BJ)": 0.272, "rev-vdW-DF2": 0.321, "RPBE+D3(0)": 0.412}, {"member": "a six-atom hole (one ring) whose 6 rim atoms each carry one H", "note": "At the top the sheet's bonds are 0.33 Å longer in all than when it is empty. By a fit across our cases, that alone lowers RPBE+D3(0)'s value by about 0.3 eV, as the sheet isn't at its own lattice constant, so the spread here isn't that of the fully relaxed methods.", "r²SCAN+rVV10": 1.76, "HSE06+D3(BJ)": 1.86, "rev-vdW-DF2": 1.75, "RPBE+D3(0)": 1.61}, {"member": "a ten-atom hole (two fused rings) whose 8 rim atoms each carry one H", "note": "At the top the sheet's bonds are 0.40 Å longer in all than when it is empty. By a fit across our cases, that alone lowers RPBE+D3(0)'s value by about 0.3 eV, as the sheet isn't at its own lattice constant, so the spread here isn't that of the fully relaxed methods.", "r²SCAN+rVV10": 0.083, "HSE06+D3(BJ)": 0.205, "rev-vdW-DF2": 0.062, "RPBE+D3(0)": -0.14}, {"member": "a 16-atom hole (four rings, fused as in pyrene) whose 10 rim atoms are replaced by O", "note": "In r²SCAN+rVV10 the path's images show no hump of over 0.02 eV, so no saddle was climbed. At the sheet's middle they still lie 0.05 eV over the relaxed well, on the quicker settings, so a gas that has settled there may meet a barrier of about that size."}], "agreement": {"margin": 0.05, "all methods": {"on_each_member's_sign": {"agree": 2, "disagree": 1, "too_close_to_tell": 1}, "on_each_pair's_order": {"agree": 5, "disagree": 1}}, "HSE06+D3(BJ) against r²SCAN+rVV10": {"on_each_member's_sign": {"agree": 3, "disagree": 0, "too_close_to_tell": 1}, "on_each_pair's_order": {"agree": 5, "disagree": 0, "too_close_to_tell": 1}, "mean_difference": 0.116, "mean_absolute_difference_as_percent_of_the_mean_size": 22.4, "mean_absolute_difference_in_changes_between_members_as_percent_of_their_mean_size": 7.9}, "rev-vdW-DF2 against r²SCAN+rVV10": {"on_each_member's_sign": {"agree": 3, "disagree": 0, "too_close_to_tell": 1}, "on_each_pair's_order": {"agree": 5, "disagree": 0, "too_close_to_tell": 1}, "mean_difference": 0.0187, "mean_absolute_difference_as_percent_of_the_mean_size": 6.6, "mean_absolute_difference_in_changes_between_members_as_percent_of_their_mean_size": 7.1}, "RPBE+D3(0) against r²SCAN+rVV10": {"on_each_member's_sign": {"agree": 2, "disagree": 1, "too_close_to_tell": 1}, "on_each_pair's_order": {"agree": 5, "disagree": 1}, "mean_difference": -0.006, "mean_absolute_difference_as_percent_of_the_mean_size": 34.9, "mean_absolute_difference_in_changes_between_members_as_percent_of_their_mean_size": 28.9}}}, {"quantity": "the lowest unbonded minimum that was found at the opening before any hump of the way through, from above, over the free gas and the empty sheet (negative where it binds), in eV", "methods_and_checks": ["Plane-wave PAW DFT in VASP 6.6.1, on a neutral, free-standing sheet. r²SCAN+rVV10 (in TaS₂ and NbS₂, rev-vdW-DF2) relaxed the minima and paths, which the learned potential PET-MAD-S 1.6 proposed, and the other functionals are single points at its structures. Energies are static, with no zero-point terms. This kind missed four of its five marks against measurements, in r²SCAN+rVV10, one of them only for want of two rates. The barriers out of bilayer silica's cage for Ar, Kr and Xe are 1% under, 11% over and 22% over those that we infer from release temperatures on Ru (Zhong et al., Adv. Funct. Mater. 29, 1806583), so their rise from Ar to Xe is 57% too steep. Ten wells on graphene are 19% deeper in all than values scaled from graphite's, and neon's twice as deep. Three wells' heights are within 4%. Of twelve measured limits on rates through perfect sheets, ten are met, and for two we have no rate. We found no measured barrier for a known vacancy, boundary or hole, so those are unchecked. The search can miss a lower path or minimum. Eight random cases were searched again, harder and from another seed: seven gave the same within 2 meV, and one a top 16% higher. In cells 1.8 times as large, three cases on graphene and h-BN had tops and wells within 7%. The other functionals are at the main one's lattice constant, so part of their spread is strain. In graphene and h-BN, RPBE gains about 0.8 eV for each Å by which the sheet's bonds lengthen in all, which can be most of a low barrier, and rev-vdW-DF2 a third of that. On the chalcogenides that turns the relaxations' noise into up to 0.01 eV, or all of helium's well. "], "members": [{"member": "a six-atom hole (one ring)", "r²SCAN+rVV10": -0.215, "HSE06+D3(BJ)": -0.19, "rev-vdW-DF2": -0.193, "RPBE+D3(0)": -0.185}, {"member": "a six-atom hole (one ring) whose 6 rim atoms are replaced by N", "r²SCAN+rVV10": -0.41, "HSE06+D3(BJ)": -0.36, "rev-vdW-DF2": -0.37, "RPBE+D3(0)": -0.37}, {"member": "a six-atom hole (one ring) whose 6 rim atoms are replaced by O", "r²SCAN+rVV10": -0.228, "HSE06+D3(BJ)": -0.204, "rev-vdW-DF2": -0.201, "RPBE+D3(0)": -0.209}, {"member": "a six-atom hole (one ring) whose 6 rim atoms each carry one H", "r²SCAN+rVV10": -0.42, "HSE06+D3(BJ)": -0.39, "rev-vdW-DF2": -0.36, "RPBE+D3(0)": -0.38}, {"member": "a ten-atom hole (two fused rings) whose 8 rim atoms each carry one H", "r²SCAN+rVV10": -0.35, "HSE06+D3(BJ)": -0.34, "rev-vdW-DF2": -0.31, "RPBE+D3(0)": -0.33}, {"member": "a 16-atom hole (four rings, fused as in pyrene) whose 10 rim atoms are replaced by O", "r²SCAN+rVV10": -0.186, "HSE06+D3(BJ)": -0.156, "rev-vdW-DF2": -0.167, "RPBE+D3(0)": -0.142}], "agreement": {"margin": 0.02, "all methods": {"on_each_member's_sign": {"agree": 6, "disagree": 0}, "on_each_pair's_order": {"agree": 12, "disagree": 0, "too_close_to_tell": 3}}, "HSE06+D3(BJ) against r²SCAN+rVV10": {"on_each_member's_sign": {"agree": 6, "disagree": 0}, "on_each_pair's_order": {"agree": 12, "disagree": 0, "too_close_to_tell": 3}, "mean_difference": 0.0282, "mean_absolute_difference_as_percent_of_the_mean_size": 9.3, "mean_absolute_difference_in_changes_between_members_as_percent_of_their_mean_size": 11.9}, "rev-vdW-DF2 against r²SCAN+rVV10": {"on_each_member's_sign": {"agree": 6, "disagree": 0}, "on_each_pair's_order": {"agree": 13, "disagree": 0, "too_close_to_tell": 2}, "mean_difference": 0.0347, "mean_absolute_difference_as_percent_of_the_mean_size": 11.5, "mean_absolute_difference_in_changes_between_members_as_percent_of_their_mean_size": 14.5}, "RPBE+D3(0) against r²SCAN+rVV10": {"on_each_member's_sign": {"agree": 6, "disagree": 0}, "on_each_pair's_order": {"agree": 13, "disagree": 0, "too_close_to_tell": 2}, "mean_difference": 0.0322, "mean_absolute_difference_as_percent_of_the_mean_size": 10.7, "mean_absolute_difference_in_changes_between_members_as_percent_of_their_mean_size": 10.4}}}]}